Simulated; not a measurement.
{"formula": "BaZnBe2(BO3)2F2", "space_group": "P-3", "property": "phonon spectrum", "method": {"name": "harmonic phonons by finite displacements in r²SCAN", "program": "The DFT code for the forces and phonopy 4.13 for the interpolation, with our own scripts for the force constants and sums", "known_error": "In our tests of r²SCAN on insulators without moments, the highest optical frequency at Γ, without any longitudinal shift, was typically 1.3% from the measured one (91 crystals) and the entropy at 298 K 1.2% (62), with nine in ten within about 6 and 4%, but one soft polar mode was 30% too low."}, "notes": ["The force constants are from frozen waves at 8 distinct wavevectors, on a superlattice that is at least 15 Å across.", "The LO–TO splitting is from Born charges and ε∞ found by perturbation theory with r²SCAN.", "The optical frequencies at Γ are without the shift of the longitudinal modes.", "The sums over the modes are given whether or not the crystal survives to each temperature, and leave out anharmonicity and thermal expansion.", "An instability between the calculated wavevectors could be missed, as could a weak one to a uniform strain.", "The Debye temperature is that of a Debye spectrum with the same mean frequency, and can lie far from the usual one, which rests on the sound waves.", "The dispersion's lines are in the reciprocal axes of the conventional cell, and run from Γ up to the wave that doubles the primitive cell. A point with * is interpolated, which is least sure for the lowest branches, and can make a real mode imaginary. At ζ = 0 the longitudinal modes have their shift for that direction.", "The remaining notes are on the crystal's structure and ground state.", "The gap in r²SCAN is typically 20 to 30% too narrow, by our tests."], "structure": {"cell": {"a": 4.598, "c": 7.686}, "sites": [["Ba", "1a", 0, 0, 0], ["Zn", "1b", 0, 0, 0.5], ["Be", "2d", "1/3", "2/3", 0.2758], ["B", "2d", "1/3", "2/3", 0.6715], ["O", "6g", 0.0263, 0.375, 0.6719], ["F", "2d", "1/3", "2/3", 0.0652]], "relaxed_in": "r²SCAN", "starting_structure": "a calculated one from the Open Quantum Materials Database"}, "values": {"has_imaginary_modes": false, "highest_frequency_cm-1": 1381, "optical_frequencies_at_gamma_cm-1": [99, 99, 109, 150, 150, 183, 183, 207, 207, 215, 233, 236, 236, 335, 335, 365, 365, 372, 374, 497, 515, 649, 649, 651, 651, 654, 661, 737, 796, 796, 796, 796, 804, 967, 969, 1250, 1250, 1254, 1254], "highest_longitudinal_frequency_at_gamma_cm-1": 1381, "frequencies_at_zone_boundary_cm-1": {"A": [58, 58, 71, 71, 92, 107, 154, 154, 188, 188, 206, 206, 232, 232, 247, 253, 345, 345, 356, 356, 371, 374, 494, 517, 649, 649, 651, 651, 679, 696, 796, 796, 796, 796, 801, 804, 968, 970, 1251, 1251, 1254, 1254], "M": [72, 92, 124, 134, 140, 151, 167, 187, 190, 203, 225, 237, 242, 257, 281, 316, 330, 356, 387, 389, 414, 422, 440, 442, 548, 559, 612, 617, 667, 678, 740, 756, 797, 804, 824, 830, 1011, 1014, 1272, 1287, 1326, 1367], "L": [75, 90, 124, 136, 137, 151, 161, 186, 198, 208, 224, 226, 242, 265, 287, 305, 339, 353, 382, 387, 418, 422, 437, 440, 548, 558, 615, 621, 681, 686, 735, 740, 796, 806, 823, 830, 1011, 1016, 1271, 1291, 1328, 1355]}, "dispersion_cm-1": {"(ζ, 0, 0)": {"ζ = 0": [0, 0, 0, 99, 101, 109, 150, 150, 183, 187, 207, 215, 233, 236, 236, 259, 335, 339, 365, 365, 372, 374, 497, 515, 649, 649, 651, 654, 661, 670, 737, 796, 796, 796, 804, 865, 967, 969, 1250, 1254, 1254, 1381], "ζ = 1/4*": [58, 78, 103, 108, 126, 156, 176, 188, 196, 203, 212, 223, 229, 244, 262, 270, 325, 345, 357, 370, 387, 393, 472, 481, 603, 607, 628, 641, 672, 676, 735, 781, 799, 805, 811, 840, 989, 996, 1260, 1270, 1293, 1377], "ζ = 1/2": [72, 92, 124, 134, 140, 151, 167, 187, 190, 203, 225, 237, 242, 257, 281, 316, 330, 356, 387, 389, 414, 422, 440, 442, 548, 559, 612, 617, 667, 678, 740, 756, 797, 804, 824, 830, 1011, 1014, 1272, 1287, 1326, 1367]}, "(ζ, ζ, 0)": {"ζ = 0": [0, 0, 0, 99, 101, 109, 150, 150, 183, 187, 207, 215, 233, 236, 236, 259, 335, 339, 365, 365, 372, 374, 497, 515, 649, 649, 651, 654, 661, 670, 737, 796, 796, 796, 804, 865, 967, 969, 1250, 1254, 1254, 1381], "ζ = 1/3": [71, 114, 114, 144, 151, 151, 158, 158, 196, 208, 208, 261, 275, 275, 276, 322, 332, 332, 392, 392, 394, 412, 429, 429, 545, 558, 631, 631, 704, 704, 733, 733, 755, 755, 833, 849, 1018, 1018, 1282, 1321, 1321, 1345], "ζ = 1/2": [72, 92, 124, 134, 140, 151, 167, 187, 190, 203, 225, 237, 242, 257, 281, 316, 330, 356, 387, 389, 414, 422, 440, 442, 548, 559, 612, 617, 667, 678, 740, 756, 797, 804, 824, 830, 1011, 1014, 1272, 1287, 1326, 1367]}, "(0, 0, ζ)": {"ζ = 0": [0, 0, 0, 99, 99, 150, 150, 153, 183, 183, 207, 207, 233, 236, 236, 257, 335, 335, 365, 365, 372, 374, 498, 515, 649, 649, 651, 651, 661, 714, 796, 796, 796, 796, 800, 804, 967, 971, 1250, 1250, 1254, 1254], "ζ = 1/4*": [33, 33, 51, 89, 89, 137, 152, 152, 185, 185, 207, 207, 234, 234, 240, 255, 339, 339, 362, 362, 371, 374, 496, 516, 649, 649, 651, 651, 668, 707, 796, 796, 796, 796, 801, 804, 967, 971, 1251, 1251, 1254, 1254], "ζ = 1/2": [58, 58, 71, 71, 92, 107, 154, 154, 188, 188, 206, 206, 232, 232, 247, 253, 345, 345, 356, 356, 371, 374, 494, 517, 649, 649, 651, 651, 679, 696, 796, 796, 796, 796, 801, 804, 968, 970, 1251, 1251, 1254, 1254]}}, "density_of_states": {"bin_width_cm-1": 100, "percent_of_modes": [5, 16, 16, 13, 7, 4, 10, 9, 6, 2, 3, 0, 5, 4]}, "mean_frequency_cm-1": 519, "mean_frequency_by_element_cm-1": {"Ba": 104, "Zn": 168, "Be": 687, "B": 914, "O": 532, "F": 303}, "debye_temperature_of_the_mean_frequency_K": 996, "widest_gap_cm-1": 231, "branch_groups": [{"branches": 24, "range_cm-1": [0, 517], "kinetic_energy_percent": {"O": 43, "F": 24, "Ba": 12, "Zn": 12}}, {"branches": 12, "range_cm-1": [543, 865], "kinetic_energy_percent": {"Be": 41, "O": 41, "B": 15}}, {"branches": 2, "range_cm-1": [967, 1019], "kinetic_energy_percent": {"O": 84, "Be": 15}}, {"branches": 4, "range_cm-1": [1250, 1381], "kinetic_energy_percent": {"B": 72, "O": 27}}], "zero_point_energy_meV_per_atom": 96.6, "vibrational_free_energy_meV_per_atom": {"50 K": 96, "100 K": 95, "200 K": 88, "298 K": 75, "600 K": 5, "1000 K": -138}, "vibrational_entropy_J_per_K_mol_atoms": {"50 K": 0.9, "100 K": 3.7, "200 K": 9.9, "298 K": 15.4, "600 K": 28.5, "1000 K": 39.9}, "isochoric_heat_capacity_J_per_K_mol_atoms": {"50 K": 2.2, "100 K": 6.2, "200 K": 12.0, "298 K": 15.7, "600 K": 21.2, "1000 K": 23.4}, "isochoric_specific_heat_at_298_K_J_per_g_K": 0.585, "mean_on_site_force_constant_N_per_m": {"Ba": 110, "Zn": 130, "Be": 271, "B": 638, "O": 364, "F": 120}, "rms_displacement_along_one_axis_at_298_K_Å": {"Ba": 0.084, "Zn": 0.076, "Be": 0.077, "B": 0.07, "O": 0.08, "F": 0.092}, "rms_displacement_along_one_axis_at_0_K_Å": {"Ba": 0.037, "Zn": 0.041, "Be": 0.058, "B": 0.051, "O": 0.055, "F": 0.059}, "rms_displacement_by_axis_at_298_K_Å": {"Ba": {"c": 0.099, "perpendicular to c": 0.075}, "Zn": {"c": 0.081, "perpendicular to c": 0.073}, "Be": {"c": 0.09, "perpendicular to c": 0.069}, "B": {"c": 0.085, "perpendicular to c": 0.062}, "O": {"c": 0.105, "perpendicular to c": 0.064}, "F": {"c": 0.089, "perpendicular to c": 0.094}}}, "ground_state": {"method": "r²SCAN", "program": "dft", "energy_above_hull_meV_per_atom": 0, "magnetic_order": "none"}, "notes_on_the_results": {"notes": ["The zone's boundary is listed only where a wave doubles the cell. The softest mode there has 73% of its kinetic energy on Ba and 14% on F, and moves the atoms mostly perpendicular to c. Ba moves furthest."]}, "run_times": {"this_property": ["r²SCAN single point, 69 runs: from 10 s (14 atoms, 72 k-points) to 29 s (28 atoms, 36 k-points) on 4 vCPUs (AMD EPYC), summing to 23 min.", "r²SCAN single point, 63 runs: from 8 s (42 atoms, 24 k-points) to 27 s (84 atoms, 12 k-points) on 16 vCPUs (AMD EPYC), summing to 18 min.", "r²SCAN DFPT permittivity and Born charges with their ground state (14 atoms, 75 k-points, further k-points of its own for the field's response): 10 s on 16 vCPUs (AMD EPYC).", "phonopy, phonon spectrum and thermal properties from given force constants (14 atoms): 8 s on 4 vCPUs (AMD EPYC).", "phonopy, phonon density of states from given force constants (14 atoms): 5 s on 4 vCPUs (AMD EPYC).", "phonopy, phonon dispersion from given force constants (14 atoms): 2 s on 4 vCPUs (AMD EPYC).", "Together these used 6.4 vCPU-hours."]}}